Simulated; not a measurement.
{"material": "bilayer TcCl₃", "family": "bilayers of layered halides, oxides and other crystals", "design": {"layer": "TcCl3"}, "joint": "bilayer TcCl₃", "method": "Two layers in vacuum, at 0 K, with their atoms and lattice relaxed in r²SCAN+rVV10 (PAW, 500 eV, and 700 eV for the lattice). They are also pressed up to 1.2 Å closer and relaxed again, and the lower minimum is kept. Stiffnesses are those between the layers' centres of mass, with each plane of atoms free to move as a whole, and that for shear is the mean of two directions. The parted layers keep the joint's lattice. Where a crystal has two unlike gaps that alternate, only one is calculated. Band gaps are found on a k-mesh, where any spin–orbit shift is r²SCAN's, and any shift to HSE06 is interpolated from a mesh that may be coarser. Energies and forces have no spin–orbit coupling or dipole correction. No other stacking, magnetic order or charge-density wave is sought.", "check_against_measurements": {"summary": "The gap was compared with those of 43 bulk crystals (Crystallography Open Database), 36 of them with halogens outermost. On the 40 that gave a value it was 0.02 Å too wide on average, and 0.11 Å off in a change between two of them, against 1.0 Å for predicting none. Only three had gaps under 2 Å, which came out about 0.16 Å too narrow, and without them the error is 0.09 Å against 0.46. All but one had at most 8 atoms in a layer's cell, as only half of the list does. The comparison leaves out hydroxides, which are unchecked, and five layers with pnictogens outermost that had been compared earlier, one of which was 1.1 Å wider than its bulk crystal. The stiffnesses were compared with 13 crystals' each, nearly all from a bulk crystal's elastic constants or vibrations, which needn't be a bilayer's. A change in the shear stiffness was off by a factor of 2.3, against 2.7 for predicting none, and one in the normal stiffness by a factor of 2.6, which is no better than predicting none. Without that same pnictogen the factors are 1.5 and 1.9. The work of separation is unchecked.", "properties": {"gap between the layers": {"bar": "met", "least_change_taken_as_resolved": "0.35 Å"}}, "failed": {"normal stiffness": "an error in a change of 0.96 in the logarithm, against a bar of 0.25 and 0.88 for predicting no change"}}, "caution": "Some of these results are doubtful; see the notes after them.", "start": "The layers began as they lie in a measured crystal, of space group 12 (the Crystallography Open Database's entry 4329156; Poineau et al., Inorganic Chemistry, 2012). Their gap began at 2.79 Å. Once relaxed, they were pressed 1.2 Å closer and relaxed again, which led to the same energy, within 0.002 J/m².", "spins": "The spins began parallel. In one layer as it began, they lower the cell's energy by 0.44 eV. The cell's moment is 4.00 μB.", "k_mesh": [11, 11], "values": {"normal_stiffness_GPa_per_nm": 57.1, "breathing_mode_per_cm": 37.0, "breathing_mode_share_of_rigid_motion": 1.0, "shear_stiffness_GPa_per_nm": 11.7, "shear_modes_per_cm": [14.5, 18.7], "gap_between_outermost_nuclei_angstrom": 2.739, "nearest_atoms": "Cl–Cl", "nearest_distance_angstrom": 3.48, "work_of_separation_J_per_m2": 0.234, "rigid_pull_angstrom_and_J_per_m2": [[-0.3605, 0.0601], [-0.1805, 0.0121], [-0.0005, 0.0], [0.1795, 0.0078], [0.3595, 0.0254], [0.5395, 0.0468], [0.7195, 0.0688], [0.8995, 0.0894], [1.0795, 0.1079]], "one_layer_as_it_lies_in_the_joint": {"method": "HSE06 without spin–orbit coupling", "band_gap_eV": 1.77}, "bilayer": {"method": "HSE06 without spin–orbit coupling", "band_gap_eV": 1.69}}, "structure_before_relaxing": {"lattice_angstrom": [[5.7098, 0.0, 0.0], [-2.572, 5.0977, 0.0], [0.0, 0.0, 25.92]], "symbols": ["Tc", "Cl", "Tc", "Cl", "Cl", "Cl", "Cl", "Cl", "Tc", "Cl", "Tc", "Cl", "Cl", "Cl", "Cl", "Cl"], "positions_angstrom": [[-1.354, 4.348, 10.026], [2.628, 4.269, 11.566], [4.492, 0.75, 10.026], [3.491, 2.535, 8.708], [2.447, 0.839, 11.345], [0.691, 4.259, 8.708], [0.51, 0.828, 8.487], [-0.354, 2.563, 11.345], [2.259, 0.94, 15.894], [0.531, 0.862, 17.433], [-0.178, 2.44, 15.894], [-1.178, 4.225, 14.575], [3.488, 2.529, 17.212], [4.303, 0.852, 14.575], [1.55, 2.519, 14.354], [0.687, 4.253, 17.212]], "layer": [0, 0, 0, 0, 0, 0, 0, 0, 1, 1, 1, 1, 1, 1, 1, 1]}, "structure": {"lattice_angstrom": [[5.6536, 0.0601, 0.0], [-2.4931, 5.0746, 0.0], [0.0, 0.0, 25.92]], "symbols": ["Tc", "Cl", "Tc", "Cl", "Cl", "Cl", "Cl", "Cl", "Tc", "Cl", "Tc", "Cl", "Cl", "Cl", "Cl", "Cl"], "positions_angstrom": [[-1.325, 4.402, 9.996], [2.666, 4.332, 11.591], [4.527, 0.8, 9.996], [3.499, 2.6, 8.7], [2.46, 0.903, 11.297], [0.746, 4.295, 8.7], [0.537, 0.872, 8.395], [-0.302, 2.603, 11.297], [2.174, 0.963, 15.925], [0.511, 0.831, 17.525], [-0.12, 2.375, 15.925], [-1.143, 4.175, 14.624], [3.463, 2.542, 17.221], [4.242, 0.86, 14.624], [1.542, 2.506, 14.33], [0.71, 4.237, 17.221]], "layer": [0, 0, 0, 0, 0, 0, 0, 0, 1, 1, 1, 1, 1, 1, 1, 1]}, "notes_on_the_results": {"warnings": ["These spins may be false, since r²SCAN can give spins, and with them a band gap, to a metal that has neither."]}, "run_times": ["r²SCAN+rVV10 single points, 2 runs (8 atoms): 17 to 34 s each on 16 vCPUs (AMD EPYC).", "r²SCAN+rVV10 relaxation of the lattice in the DFT code, 2 runs (16 atoms): 479 to 989 s each on 16 vCPUs (AMD EPYC).", "r²SCAN+rVV10 relaxation, 3 runs (8 to 16 atoms): 32 to 75 s each on 16 vCPUs (AMD EPYC).", "r²SCAN+rVV10 single points, 54 runs (16 atoms): 23 to 684 s each on 16 vCPUs (AMD EPYC, Intel Xeon).", "r²SCAN+rVV10 band edges, 4 runs (8 to 16 atoms): 15 to 90 s each on 16 vCPUs (AMD EPYC, Intel Xeon).", "HSE06 band edges, 2 runs (8 to 16 atoms): 1,850 to 3,641 s each on 16 vCPUs (AMD EPYC)."]}